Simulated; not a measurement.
{"formula": "Pr2O2(CN2)", "space_group": "P-3m1", "property": "Bader charges", "method": {"name": "r²SCAN, with Bader's analysis of the density", "program": "our DFT code", "known_error": "In our tests on ten compounds of lanthanides with 4f in the core, our DFT code's charge on the lanthanide was 0.03 to 0.08 e higher than VASP's, and no other element's differed by more."}, "notes": ["A Bader charge is not an oxidation state: in a salt it's usually smaller, and in an alloy it also counts how the atoms share the space.", "Our own script averages the atoms' charges, and gives any maximum of the density on a bond between two like atoms of a non-metal or metalloid to those atoms.", "The remaining notes are on the crystal's structure and ground state.", "Pr is calculated as trivalent, with its 4f electrons held in the core, so their moment and levels are left out. Its PAW file is pslibrary's, regenerated with an added f projector that was set by agreement with VASP.", "Pr's filled 4f level can really lie above the anions' bands, and narrow the gap greatly.", "The gap in r²SCAN is usually too narrow, unless a real 4f level lies inside it."], "values": {"mean_charges_e": {"Pr": 2.2, "C": 1.73, "O": -1.41, "N": -1.65}, "mean_basin_volumes_Å3": {"Pr": 18.1, "C": 8.3, "O": 15.0, "N": 19.4}}, "structure": {"cell": {"a": 3.949, "c": 8.386}, "sites": [["Pr", "2d", "1/3", "2/3", 0.3184], ["C", "1a", 0, 0, 0], ["O", "2d", "1/3", "2/3", 0.6037], ["N", "2c", 0, 0, 0.1465]], "relaxed_in": "r²SCAN", "starting_structure": "a calculated one from the Materials Project"}, "ground_state": {"method": "r²SCAN", "program": "our DFT code", "energy_above_hull_meV_per_atom": 0, "magnetic_order_without_4f_moments": "none"}, "run_times": {"this_property": ["Our DFT code, r²SCAN single point with Bader charges (7 atoms, 450 k-points): 10 s on 4 vCPUs (AMD EPYC)."]}}